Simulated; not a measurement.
{"formula": "GaCrTaO6", "space_group": "P4_2nm", "property": "relaxed structure and formation energy", "method": {"name": "r²SCAN+U (U = 1 eV on Cr)", "program": "dft", "known_error": "On oxides and halides with a U in our tests, it missed measured formation enthalpies by 0.03 eV per atom and volumes by 1% on average. Its competing phases and elements may have used any of our builds. Put on one zero, their energies agreed within 0.13 meV per atom in nine of ten, but about one magnetic run in fifty ended in another state."}, "notes": ["A learned potential took the relaxation's first steps, and DFT finished it. No distortion of lower symmetry was looked for, except any that an order of spins or orbitals brings, so the crystal may be unstable against one.", "The values with spin–orbit coupling rest on a further run, with no atom moved and the spins started along c. All the others leave it out.", "The hull is built from a list of measured and predicted phases of these elements, in the same method. Most of those were relaxed by a learned potential and then loosely by DFT, which in a few left the potential's cell as it was.", "The energies of the metals with a U, and of O₂, F₂ and Cl₂, each have a shift that is fitted to measured formation enthalpies.", "A label such as O1 counts that element's sites, in the structure's order.", "Our list of phases has no other structure of this formula, so none was compared.", "r²SCAN+U can choose the wrong magnetic order, or give one to a crystal that really has none."], "caution": "Some of these results are doubtful; see the notes after them.", "values": {"formation_energy_eV_per_atom": -2.492, "energy_above_hull_meV_per_atom": 58, "band_gap_eV": 0.46, "gap_is_direct": false, "least_direct_gap_eV": 0.51, "density_g_per_cm3": 7.09, "volume_Å3_per_atom": 10.37, "magnetic_order": "ferromagnetic", "kind_of_order_is_decided_in_this_method": false, "net_moment_μB_per_formula_unit": 2.0, "formation_energy_with_spin_orbit_eV_per_atom": -2.49, "band_gap_with_spin_orbit_eV": 0.46, "dimensions_of_bonding": 3, "is_polar": true, "nearest_neighbours_Å": {"Cr–O": 1.9, "Ta–O": 1.95, "Ga–O": 1.96}, "neighbours": {"Ga": "6 O (2 at 1.96, 2 at 1.98 and 2 at 2.01 Å) [GaO₆ octahedron, angles 78 to 99°]", "Cr": "6 O (2 at 1.90, 2 at 1.91 and 2 at 1.95 Å) [CrO₆ octahedron, angles 81 to 99°]", "Ta": "6 O (2 at 1.95, 2 at 1.98 and 2 at 2.02 Å) [TaO₆ octahedron, angles 81 to 98°]", "O1": "1 Cr at 1.91 Å, 1 Ga at 1.98 Å and 1 Ta at 1.98 Å", "O2": "1 Ta at 1.95 Å, 1 Cr at 1.95 Å and 1 Ga at 1.96 Å", "O3": "1 Cr at 1.90 Å, 1 Ga at 2.01 Å and 1 Ta at 2.02 Å"}, "shortest_distances_of_other_pairs_Å": {"Cr–Ta": 2.97, "Ga–Cr": 2.98, "Ga–Ta": 3.03}, "lowest_mixture_of_other_formulas": [{"formula": "GaTaO4", "space_group": "P2/c", "share_of_atoms": 0.667, "formation_energy_eV_per_atom": -2.786, "structure_is_by_analogy": true}, {"formula": "CrO2", "space_group": "P4_2/mnm", "share_of_atoms": 0.333, "formation_energy_eV_per_atom": -2.077, "structure_is_from": "the Materials Project"}], "energy_above_that_mixture_meV_per_atom": 58}, "structure": {"cell": {"a": 4.56, "c": 8.979}, "sites": [["Ga", "2a", 0, 0, 0], ["Cr", "2a", 0, 0, 0.3315], ["Ta", "2a", 0, 0, 0.6624], ["O", "4c", 0.1937, 0.1937, 0.1705], ["O", "4c", 0.1968, 0.1968, 0.4971], ["O", "4c", 0.2061, 0.2061, 0.8316]], "relaxed_in": "r²SCAN+U (U = 1 eV on Cr)", "before_relaxation": {"source": "a calculated one from the Alexandria database", "space_group": "P4_2nm", "cell": {"a": 4.625, "c": 9.09}, "sites": [["Ga", "2a", 0, 0, 0], ["Cr", "2a", 0, 0, 0.3313], ["Ta", "2a", 0, 0, 0.6626], ["O", "4c", 0.1944, 0.1944, 0.1697], ["O", "4c", 0.1959, 0.1959, 0.4978], ["O", "4c", 0.2047, 0.2047, 0.8305]]}}, "notes_on_the_results": {"notes": ["Through its 6 O, Ga shares edges with 1 Cr and 1 Ta, and corners with 4 Cr and 4 Ta. Through its 6 O, Cr shares edges with 1 Ga and 1 Ta, and corners with 4 Ga and 4 Ta. Through its 6 O, Ta shares edges with 1 Ga and 1 Cr, and corners with 4 Ga and 4 Cr.", "The formation energy is relative to α-Ga, Cr's fitted energy, bcc Ta and O₂'s fitted energy.", "The magnetic order is undecided, since the lowest states are too close to rank with confidence.", "The gap depends on the order: in r²SCAN+U and on the same k-points, another state, with opposed spins and no net moment, has a gap that is 0.32 eV wider.", "Occupations of the d shells' natural orbitals, out of 1 for each spin, with U = 1 eV on Cr: Cr, majority 0.98, 0.97, 0.39 × 2, 0.38 and minority 0.32, 0.31, 0.19, 0.14, 0.10.", "The electrons with a U may settle in several states, and this is the lowest that a search found in this cell.", "The band gap is indirect, from Z to Γ. Both edges of the gap belong to the majority spin. The least direct gap within one spin lies at a point near k = (0, 0, 0.42). Here k is in the reciprocal axes of the conventional cell.", "In our tests on oxides of tetravalent or pentavalent Cr, so narrow a gap in r²SCAN with a U was typically a quarter of HSE06's. So it may be several times too narrow, though the only one that we could set against measurement was too wide."]}, "run_times": {"relaxation_and_ground_state": ["The learned potential PET-OMat, first guess at the structure, which DFT may not use (18 atoms): 13 s on 4 vCPUs (AMD EPYC).", "r²SCAN+U single point, 16 runs (18 atoms): from 12 s (100 k-points, light settings) to 41 s (75 k-points, spin-polarised) on 4 vCPUs, summing to 6.0 min.", "r²SCAN+U single point, 13 runs (spin-polarised): from 14 s (18 atoms, 128 k-points, light settings) to 53 s (36 atoms, 128 k-points) on 16 vCPUs (AMD EPYC), summing to 5.3 min.", "r²SCAN+U search for the lowest filling of the orbitals, 2 runs (18 atoms, 18 k-points, spin-polarised, light settings): 11 to 58 s each on 4 vCPUs (AMD EPYC).", "r²SCAN+U relaxation (18 atoms, 100 k-points, spin-polarised, 7 steps): 16 s on 16 vCPUs (AMD EPYC).", "r²SCAN+U single point with band energies, 3 runs (18 atoms, 256 k-points, spin-polarised): from 13 s (bands at 6 k-points) to 22 s (bands at 73 k-points) on 16 vCPUs (AMD EPYC), summing to 53 s.", "r²SCAN+U single point with band energies (18 atoms, 64 k-points, bands at 14 k-points, spin-polarised): 24 s on 4 vCPUs (AMD EPYC).", "r²SCAN+U+SOC single point with band energies (18 atoms, 64 k-points, bands at 14 k-points): 13 s on 16 vCPUs (AMD EPYC).", "Together these used 2.3 vCPU-hours."]}}